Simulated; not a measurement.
{"formula": "Rb3BiPu3S8", "space_group": "R-3m", "property": "relaxed structure and formation energy", "method": {"name": "r²SCAN+rVV10", "program": "dft", "known_error": "On compounds of Pa to Cm in our tests, with or without rVV10, it missed over 50 measured formation enthalpies by 0.07 to 0.08 eV per atom and 147 volumes by 2.2% on average."}, "notes": ["A learned potential took the relaxation's first steps, and DFT finished it. No distortion of lower symmetry was looked for, except any that an order of spins or orbitals brings, so the crystal may be unstable against one.", "The values with spin–orbit coupling rest on a further run, with no atom moved and the spins started along c. All the others leave it out. With Pa to Cm we haven't tested the coupling's effect on the formation energy against measurement, and it can differ much between functionals and between programs.", "The hull is built from a list of measured and predicted phases of these elements, in the same method. Most of those were relaxed by a learned potential and then loosely by DFT, which in a few left the potential's cell as it was.", "In our tests the cohesive energies of Th to Cm missed by up to 1 eV per atom.", "Without spin–orbit coupling, which lowers free atoms of Tl, Pb, Bi and Po, the cohesive energy is too high.", "The density takes Pu's mass number as 244.", "The states at the Fermi level are averaged over about 0.1 eV.", "A label such as S1 counts that element's sites, in the structure's order.", "Our list of phases has no other structure of this formula, so none was compared.", "A partly filled 5f shell has several states in r²SCAN, and a calculation can end in one that is up to 0.1 eV per atom above the lowest, with another gap and another ranking of the magnetic orders.", "The moments on plutonium are the spins alone, without the orbital moment, which opposes the spin and is usually as large or larger. The real moments on plutonium, and their order, may be quite different, or they may vanish. With five 5f electrons plutonium's real moment is about 1 μB at most, and with six it is zero, so a larger spin here doesn't mean a larger real moment.", "Plutonium has no stable isotope, so this crystal is radioactive.", "r²SCAN+rVV10 can give a metal moments that are too large, or that the real one lacks, and can choose the wrong order."], "caution": "Some of these results are doubtful; see the notes after them.", "structure": {"cell": {"a": 8.198, "c": 22.896}, "sites": [["Rb", "9d", 0.5, 0, 0.5], ["Bi", "3a", 0, 0, 0], ["Pu", "9e", 0.5, 0, 0], ["S", "6c", 0, 0, 0.2686], ["S", "18h", 0.1638, 0.8362, 0.6029]], "relaxed_in": "r²SCAN+rVV10", "before_relaxation": {"source": "a calculated one from the Alexandria database", "space_group": "R-3m", "cell": {"a": 8.209, "c": 23.183}, "sites": [["Rb", "9d", 0.5, 0, 0.5], ["Bi", "3a", 0, 0, 0], ["Pu", "9e", 0.5, 0, 0], ["S", "6c", 0, 0, 0.2709], ["S", "18h", 0.1617, 0.8383, 0.6038]]}}, "values": {"formation_energy_eV_per_atom": -1.661, "energy_above_hull_meV_per_atom": 1, "cohesive_energy_eV_per_atom": 4.38, "band_gap_eV": 0.0, "states_at_fermi_level_per_eV_per_atom": 0.6, "unenhanced_sommerfeld_coefficient_mJ_per_K2_per_mol_of_atoms": 1.41, "density_g_per_cm3": 5.44, "volume_Å3_per_atom": 29.61, "magnetic_order": "ferromagnetic", "kind_of_order_is_decided_in_this_method": false, "net_moment_μB_per_formula_unit": 14.0, "formation_energy_with_spin_orbit_eV_per_atom": -1.634, "band_gap_with_spin_orbit_eV": 0.0, "states_at_fermi_level_with_spin_orbit_per_eV_per_atom": 0.75, "dimensions_of_bonding": 3, "is_polar": false, "nearest_neighbours_Å": {"Pu–S": 2.76, "Bi–S": 2.82, "Rb–S": 3.32}, "neighbours": {"Rb": "6 S (2 at 3.32 and 4 at 3.35 Å) [RbS₆ octahedron, angles 76 to 104°]", "Bi": "6 S at 2.82 Å [BiS₆ octahedron, angles 84 to 96°]", "Pu": "6 S (4 at 2.76 and 2 at 2.79 Å) [PuS₆ octahedron, angles 85 to 95°]", "S1": "3 Pu at 2.79 Å and 3 Rb at 3.32 Å", "S2": "2 Pu at 2.76 Å, 1 Bi at 2.82 Å and 2 Rb at 3.35 Å"}, "lowest_mixture_of_other_formulas": [{"formula": "RbPuS2", "space_group": "R-3m", "share_of_atoms": 0.48, "formation_energy_eV_per_atom": -1.953, "structure_is_by_analogy": true}, {"formula": "RbBiS2", "space_group": "R-3m", "share_of_atoms": 0.267, "formation_energy_eV_per_atom": -0.934, "structure_is_from": "the Materials Project"}, {"formula": "Pu2S3", "space_group": "Pnma", "share_of_atoms": 0.133, "formation_energy_eV_per_atom": -2.157, "structure_is_by_analogy": true}, {"formula": "RbPu2S6", "space_group": "Immm", "share_of_atoms": 0.12, "formation_energy_eV_per_atom": -1.566, "structure_is_by_analogy": true}], "energy_above_that_mixture_meV_per_atom": 1}, "notes_on_the_results": {"notes": ["Through its 6 S, Bi shares edges with 6 Pu. Through its 6 S, Pu shares edges with 2 Bi and 4 Pu. That count leaves out Rb.", "The formation energy is relative to bcc Rb, rhombohedral Bi, distorted δ-Pu (not its usual form, antiferromagnetic in r²SCAN+rVV10, unlike the real metal) and orthorhombic S₈.", "The magnetic order is undecided, since the lowest states are too close to rank with confidence.", "Any gap is under 0.05 eV. Its Fermi level lies less than 0.1 eV below a gap of about 0.4 eV, with 1 hole between them for every 15 atoms. r²SCAN puts the filled 5f levels of plutonium too high and the empty ones too low, which can close a gap, and then makes its magnetic order unreliable.", "Spin–orbit coupling's change in the states at the Fermi level is so large that it may come from a sharp peak in the density of states, and is then unreliable."]}, "run_times": {"relaxation_and_ground_state": ["The learned potential PET-OMat, first guess at the structure, which DFT may not use (15 atoms): 8 s on 4 vCPUs (Intel Xeon).", "r²SCAN+rVV10 single point (15 atoms, 25 k-points, spin-polarised): 2.3 min on 4 vCPUs (Intel Xeon).", "r²SCAN+rVV10 single point, 10 runs (spin-polarised): from 32 s (15 atoms, 100 k-points, light settings) to 7.0 min (30 atoms, 64 k-points, light settings) on 16 vCPUs, summing to 23 min.", "r²SCAN+rVV10 relaxation (15 atoms, 108 k-points, spin-polarised, 6 steps): 2.0 min on 16 vCPUs (AMD EPYC).", "r²SCAN+rVV10 single point with band energies, 2 runs (15 atoms, 6×6×6 k-mesh, spin-polarised): 94 s (bands at 65 k-points) and 1.9 min (bands at 25 k-points) on 16 vCPUs (Intel Xeon).", "r²SCAN+rVV10 single point with density of states (15 atoms, 50 k-points, 400-point k-mesh for the density of states, spin-polarised): 61 s on 16 vCPUs (Intel Xeon).", "r²SCAN+rVV10+SOC single point with density of states (15 atoms, 50 k-points, 400-point k-mesh for the density of states): 8.2 min on 16 vCPUs (Intel Xeon).", "Together these used 10 vCPU-hours."]}}